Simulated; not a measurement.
{"formula": "MgTi4O8", "space_group": "F-43m", "property": "magnetic ground state among collinear orders", "method": {"name": "r²SCAN+U (U = 1.4 eV on Ti)", "program": "dft", "known_error": "On oxides and halides with a U in our tests, it told rightly whether a magnet has a net moment or is an antiferromagnet in 158 of 184, missed measured ordered moments by 0.3 μB on average, and gave an order to 10 of 11 that really have none. Its competing phases and elements may have used one too. Put on one zero, their energies agreed within 0.13 meV per atom in nine of ten, but about one magnetic run in fifty ended in another state."}, "notes": ["The moments are spins alone, and a site's is that within a sphere whose radius is about 0.4 of its atom's shortest bond.", "A label such as O2 counts that element's sites, in the structure's order.", "A U can give moments to a compound with one d electron that really has none, as it does the metal SrVO₃, and VO₂, whose ions really pair."], "caution": "Some of these results are doubtful; see the notes after them.", "structure": {"cell": {"a": 8.482}, "sites": [["Mg", "4a", 0, 0, 0], ["Ti", "16e", 0.3782, 0.3782, 0.3782], ["O", "16e", 0.1364, 0.1364, 0.1364], ["O", "16e", 0.6094, 0.6094, 0.6094]], "relaxed_in": "r²SCAN+U (U = 1.4 eV on Ti)", "starting_structure": "a calculated one from the Materials Project"}, "values": {"magnetic_order": "antiferromagnetic", "kind_of_order_is_decided_in_this_method": true, "net_moment_μB_per_formula_unit": 0.0, "site_moments_μB": {"Ti": [0.55, -0.55, 0.11, -0.11, 0.03, -0.03], "O2": 0.0}, "list_of_orders": [{"order": "spins opposed in none of the Ti–Ti pairs at 2.83 Å, none at 2.95 Å, all at 3.07 Å, all at 5.12 Å and none at 5.17 Å", "energy_meV_per_magnetic_atom": -4.4}, {"order": "spins opposed in none of the Ti–Ti pairs at 2.83 Å, none at 2.95 Å, all at 3.07 Å, all at 5.12 Å and all at 5.17 Å", "energy_meV_per_magnetic_atom": -4.3}, {"order": "spins opposed in none of the Ti–Ti pairs at 2.83 Å, none at 2.95 Å, none at 3.07 Å, none at 5.12 Å and all at 5.17 Å", "energy_meV_per_magnetic_atom": -2.0}, {"order": "parallel spins", "energy_meV_per_magnetic_atom": 0}, {"order": "spins opposed in all of the Ti–Ti pairs at 2.83 Å, half at 2.95 Å, none at 3.07 Å, all at 5.12 Å and half at 5.17 Å", "energy_meV_per_magnetic_atom": 71}]}, "ground_state": {"method": "r²SCAN+U", "program": "dft", "energy_above_hull_meV_per_atom": 80}, "notes_on_the_results": {"notes": ["By their coarse meshes of k-points, the list's energies can be several meV off.", "Spins are parallel out to 3.08 Å, and opposed in all of the Ti–Ti pairs at 5.19 Å and in 2/3 at 6.00 Å. The spins form alternating (100) layers, 4.2 Å apart.", "This is the lowest state found from 12 collinear starts. The list's distances and energies, per magnetic atom, are from rougher runs with fewer k-points, on the structure relaxed from parallel spins. The order that ends lowest has none at 2.95 Å, none at 3.07 Å, all at 5.12 Å and all at 5.17 Å opposed. With the two compared states relaxed and with the full k-points, this state lies 38 meV per magnetic atom below parallel spins. The order that is lowest in the list ends 33 meV per magnetic atom above this one. The list leaves out further states, from +1.0 up. In the list, the state at +71 is a metal. The atoms that count as magnetic here are half of the Ti.", "In its magnetic order, a distortion strains the crystal by up to 0.8% and shifts atoms by up to 0.09 Å, which is averaged out in the structure that is given. Before that averaging, half of Ti has 6 O at 1.97 to 2.09 Å, 1/4 has 6 O at 1.86 to 2.14 Å and 1/4 has 6 O at 1.91 to 2.07 Å."]}}